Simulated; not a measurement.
{"formula": "VSe2", "space_group": "Cmce", "property": "a calculation that gave no result", "of": {"calculation": "magnetocrystalline anisotropy", "settings": {"functional": "r2SCAN", "self-consistent": false}}, "method": {"name": "magnetocrystalline anisotropy, for the crystal as relaxed in r²SCAN+rVV10", "program": "dft"}, "notes": ["The remaining notes are on the crystal's structure and ground state.", "Without a U, the gap in r²SCAN+rVV10 of a compound with moments on an open d shell can be several times too narrow.", "r²SCAN+rVV10 can choose the wrong magnetic order, or give one to a crystal that really has none."], "caution": "The crystal's structure or ground state is in some doubt; see the notes after the results.", "structure": {"cell": {"a": 3.341, "b": 5.77, "c": 25.736}, "sites": [["V", "8f", 0, -0.0004, 0.124], ["Se", "8f", 0, 0.1668, 0.5626], ["Se", "8f", 0, 0.1668, 0.6855]], "relaxed_in": "r²SCAN+rVV10", "starting_structure": "a calculated one from the Alexandria database"}, "ground_state": {"method": "r²SCAN+rVV10", "program": "dft", "energy_above_hull_meV_per_atom": 8, "magnetic_order": "antiferromagnetic", "kind_of_order_is_decided_in_this_method": false}, "notes_on_the_results": {"notes": ["The anisotropy is not settled, since the spins' response to spin–orbit coupling comes out unstable. An unstable response may be the method's fault, or the calculated collinear order may be no minimum.", "The remaining notes are on the crystal's structure and ground state.", "The magnetic order is undecided, since the lowest states are too close to rank with confidence.", "The gap depends on the order: in r²SCAN+rVV10 and on the same k-points, another state, with a net moment of 0.5 μB per formula unit, has a gap that is 0.09 eV narrower."]}, "run_times": {"this_calculation": ["r²SCAN single point with force-theorem magnetic anisotropy, stopped by an error, 3 runs (12 atoms, 84 k-points, spin-polarised): 62 s to 2.4 min each on 16 vCPUs (AMD EPYC), summing to 4.7 min."]}}